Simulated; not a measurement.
{"formula": "Gd3Ir", "space_group": "Pnma", "property": "Bader charges", "method": {"name": "r²SCAN, with Bader's analysis of the density", "program": "our DFT code", "known_error": "In our tests on over 100 crystals, our DFT code's and VASP's mean charges of an element differed by 0.01 e in the median, and by about 0.3 e at most, in perchlorates, where our DFT code's match a calculation with all the electrons."}, "notes": ["A Bader charge is not an oxidation state: in a salt it's usually smaller, and in an alloy it also counts how the atoms share the space.", "Our own script averages the atoms' charges, and gives any maximum of the density on a bond between two like atoms of a non-metal or metalloid to those atoms.", "Electrons between the atoms, as in an electride, count as an atom's unless the density has a maximum there.", "The values leave out spin–orbit coupling.", "The remaining notes are on the crystal's structure and ground state.", "r²SCAN can choose the wrong magnetic order in a metal."], "values": {"mean_charges_e": {"Gd": 0.86, "Ir": -2.58}, "mean_basin_volumes_Å3": {"Gd": 25.6, "Ir": 35.3}}, "structure": {"cell": {"a": 7.152, "b": 9.761, "c": 6.417}, "sites": [["Gd", "4c", 0.043, 0.25, 0.1503], ["Gd", "8d", 0.1721, 0.0668, 0.6743], ["Ir", "4c", 0.3803, 0.25, 0.9401]], "relaxed_in": "r²SCAN", "starting_structure": "a calculated one from the Open Quantum Materials Database"}, "ground_state": {"method": "r²SCAN", "program": "our DFT code", "energy_above_hull_meV_per_atom": 5, "magnetic_order": "ferromagnetic"}, "run_times": {"this_property": ["Our DFT code, r²SCAN single point with Bader charges (16 atoms, 200 k-points, spin-polarised): 1.8 min on 16 vCPUs (AMD EPYC)."]}}